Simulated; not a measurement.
{"formula": "Ni4Pt3Zn", "space_group": "Pmma", "property": "Bader charges", "method": {"name": "r²SCAN, with Bader's analysis of the density", "program": "our DFT code", "known_error": "In our tests on over 100 crystals, our DFT code's and VASP's mean charges of an element differed by 0.01 e in the median, and by about 0.3 e at most, in perchlorates, where our DFT code's match a calculation with all the electrons."}, "notes": ["Sites are numbered by element in the order of the structure's list, and are given only where an element's atoms differ by 0.05 e or more.", "A Bader charge is not an oxidation state: in a salt it's usually smaller, and in an alloy it also counts how the atoms share the space.", "Our own script averages the atoms' charges, and gives any maximum of the density on a bond between two like atoms of a non-metal or metalloid to those atoms.", "Electrons between the atoms, as in an electride, count as an atom's unless the density has a maximum there.", "The values leave out spin–orbit coupling.", "The remaining notes are on the crystal's structure and ground state.", "r²SCAN can give a metal moments that are too large, or that the real one lacks, and can choose the wrong order."], "values": {"mean_charges_e": {"Ni": 0.28, "Pt": -0.55, "Zn": 0.51}, "charges_of_unlike_sites_e": {"Pt1": -0.57, "Pt2": -0.44, "Pt3": -0.64}, "mean_basin_volumes_Å3": {"Ni": 10.4, "Pt": 16.7, "Zn": 10.6}}, "structure": {"cell": {"a": 8.565, "b": 5.323, "c": 4.5}, "sites": [["Ni", "4g", 0, 0.2502, 0], ["Ni", "4k", 0.25, 0.2485, 0.3414], ["Pt", "2c", 0, 0, 0.5], ["Pt", "2e", 0.25, 0, 0.8586], ["Pt", "2f", 0.25, 0.5, 0.849], ["Zn", "2d", 0, 0.5, 0.5]], "relaxed_in": "r²SCAN", "starting_structure": "a calculated one from the Alexandria database"}, "ground_state": {"method": "r²SCAN", "program": "our DFT code", "energy_above_hull_meV_per_atom": 54, "magnetic_order": "ferromagnetic"}, "run_times": {"this_property": ["Our DFT code, r²SCAN single point with Bader charges (16 atoms, 480 k-points, spin-polarised): 2.1 min on 16 vCPUs (Intel Xeon)."]}}